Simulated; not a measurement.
{"material": "amorphous Y₂O₃", "defect": "As in place of Y", "method": "These results are calculated by density functional theory, in the hybrid HSE06 unless a key names another functional. The film is modelled by 6 periodic cells, with no surface, which were chosen from 12 for a low energy and a wide gap. First the learned potential PET-MAD-S 1.6 quenched them from the melt at about 600 K/ps, with springs to keep hot anions from pairing. r²SCAN then aged each by keeping whichever of over 100 local disturbances lowered it, and r²SCAN+rVV10 relaxed it to zero stress. Plain r²SCAN then relaxed its atoms once more. Each site is a random Y atom of a cell. The film only relaxes about the defect, and isn't melted or annealed with it, so an impurity that was there during growth may be bonded otherwise. Our plane-wave PAW DFT code relaxed each charge at fixed volume and spin, first in r²SCAN (500 eV) from distorted starts and from the neighbouring charges' structures, and then in HSE06 (450 eV) from the best of those, at the k-point (¼, ¼, ¼), with Γ too for the band edges. Spin–orbit coupling and zero-point motion are left out. Charged cells have Kumagai and Oba's correction, and vertical levels that of Gake et al., both in our own code, with the film's dielectric constants from perturbation theory in r²SCAN, at Γ in one to three of its cells.", "known_error": "In our tests, mostly on vacancies, H and main-group guests in oxides and nitrides, a site's thermodynamic level in HSE06 moved by 0.05 eV in VASP at the same structures (root mean square), by 0.2 in a cell four times as large, and by 0.2 with 60% more starts, which moved a mean of six sites by 0.1. Most hardly moved, and a few by 1 eV or more. Those starts moved HSE06's vertical levels by 0.4 eV, and formation energies in both HSE06 and r²SCAN by 0.2, apart from two sites in Si₃N₄. Where we compared them, HSE06's gaps of such cells lay from about 1.5 eV under measured ones (SiO₂ and AlN) to about 1 over (Nb₂O₅), so whether a level near an edge is in a real film's gap isn't settled.", "check_against_measurements": "In HSE06, eleven vertical levels in amorphous oxides were 0.9 eV from measured absorption, photoemission and detrapping energies (root mean square), which misses our bar of 0.6, though an absorption also has the attraction that these leave out. The error in a change was 1.2 eV, against 2.1 for predicting none. HSE06's thermodynamic levels in two silicate glasses failed against redox potentials in melts: under 80% of pairs were in order, and changes were worse than predicting none. A melt compensates each charge and these cells don't, and the errors follow the defect's charge, by about 1 eV for each unit.", "definitions": "A level is the Fermi level at which two relaxed charges are equal in energy, whatever barrier lies between them. A vertical level keeps the atoms of its first charge, and has no attraction between electron and hole. Each method's edges are its own highest filled and lowest empty levels of the same cell with nothing added. They can be tail states, and they and the film's own traps can lie on the miscoordinated atoms that a fast quench leaves. U is the level at which a charge gains an electron less that at which it loses one. It is given only at sites where every carrier is on or beside the defect, and the spin on the As changes in both steps with no bond between anions made or broken, so its mean needn't be the difference of the mean levels. A carrier counts as spread if under about half of it lies in a sphere of 15 atoms' volume. So small a cell can't hold a shallow, hydrogen-like state. A state with no unpaired electron is spin-restricted. Each method has its own state of each charge, which is the lowest that it found, except that one with a spread carrier has to be 0.7 eV lower to count, and one with a carrier trapped elsewhere 0.5 eV. Charges that weren't tried can be lower, as the film itself can trap further carriers. A bond is any contact within 0.45 Å of the covalent radii's sum that no third atom bridges at over 80°. Formation energies have the Fermi level at the method's own valence edge, and exchange atoms with black As and hcp Y. They leave out what the glass itself gained, where undoing the defect shows a gain. If the As held all the change, its formal valence would be the charge plus 3. An atom's spin or share is that in its Voronoi cell.", "charges_tried": ["+2", "+1", "0", "−1"], "site": "3 of 6", "place_angstrom": [9.42, 5.37, 5.15], "bonds_of_the_Y_that_was_there_in_r2scan": "O at 2.18, O at 2.19, O at 2.20, O at 2.28, O at 2.28 Å", "the_host_cells_atoms_by_number_of_bonds_in_r2scan": {"O": {"3": 8, "4": 50, "5": 5}, "Y": {"5": 8, "6": 29, "7": 5}}, "structure_before_relaxing_made_from_the_r2scan_host": {"lattice_angstrom": [[11.461, 0.265, 0.094], [0.265, 11.883, 0.125], [0.094, 0.125, 11.383]], "positions_angstrom": {"O1": [6.71, 1.31, 3.44], "O2": [4.58, 6.41, 10.09], "O3": [4.72, 5.18, 1.33], "O4": [3.62, 2.58, 8.12], "O5": [1.41, 2.02, 0.9], "O6": [9.84, 6.15, 3.15], "O7": [6.94, 0.76, 10.71], "O8": [3.59, 11.79, 5.67], "O9": [6.37, 10.37, 5.08], "O10": [2.15, 11.18, 8.25], "O11": [0.48, 10.54, 5.51], "O12": [2.15, 4.86, 11.24], "O13": [4.15, 1.92, 2.2], "O14": [1.6, 4.61, 2.91], "O15": [4.21, 11.12, 2.87], "O16": [2.88, 2.6, 5.21], "O17": [5.67, 2.54, 5.7], "O18": [8.7, 9.06, 3.64], "O19": [7.42, 6.36, 9.62], "O20": [11.04, 9.71, 8.73], "O21": [11.28, 8.02, 6.42], "O22": [7.31, 3.06, 0.83], "O23": [10.63, 5.05, 0.71], "O24": [3.86, 7.91, 2.62], "O25": [1.41, 9.98, 10.68], "O26": [9.98, 2.4, 0.68], "O27": [8.78, 3.75, 6.61], "O28": [8.49, 0.6, 5.7], "O29": [8.32, 6.71, 6.5], "O30": [1.1, 4.23, 8.65], "O31": [-0.27, 1.74, 9.38], "O32": [0.36, 8.18, 3.08], "O33": [2.91, 9.12, 5.62], "O34": [4.68, 5.31, 4.42], "O35": [1.42, 7.47, 0.61], "O36": [7.16, 11.08, 1.8], "O37": [1.02, 0.93, 3.74], "O38": [6.87, 3.22, 9.31], "O39": [7.2, 8.75, 0.53], "O40": [5.21, 5.1, 7.82], "O41": [10.17, 2.69, 3.69], "O42": [10.24, 11.42, 3.48], "O43": [10.7, 6.84, 9.01], "O44": [4.76, 9.11, 8.6], "O45": [5.89, 11.78, 7.91], "O46": [9.0, 0.25, 9.08], "O47": [8.81, 9.64, 6.3], "O48": [10.35, 11.24, 0.39], "O49": [10.15, 7.96, 0.41], "O50": [6.57, 7.58, 3.22], "O51": [7.8, 4.4, 3.88], "O52": [0.31, 1.78, 6.39], "O53": [4.58, 9.03, 11.45], "O54": [4.51, 3.21, 10.85], "O55": [9.44, 4.22, 9.52], "O56": [1.48, 11.01, 1.97], "O57": [2.05, 7.65, 8.48], "O58": [11.37, 4.82, 5.98], "O59": [4.24, 12.1, 10.81], "O60": [2.87, 5.96, 6.44], "O61": [7.75, 5.72, 1.06], "O62": [5.25, 7.91, 6.1], "O63": [7.92, 9.5, 9.15], "Y64": [11.04, 1.03, 2.0], "Y65": [9.46, 8.31, 7.87], "Y66": [5.46, 9.4, 2.04], "Y67": [8.03, 11.24, 3.84], "Y68": [7.23, 8.31, 5.23], "Y69": [8.01, 11.31, 7.62], "Y70": [7.66, 2.53, 5.04], "Y71": [4.81, 10.2, 6.58], "Y72": [10.77, 3.45, 7.81], "Y73": [10.59, 9.27, 4.7], "Y74": [9.08, 3.98, 2.0], "Y75": [1.3, 9.39, 7.14], "Y76": [3.5, 6.97, 0.63], "Y77": [10.61, 0.78, 5.13], "Y78": [6.14, 5.49, 2.93], "Y79": [0.55, 7.94, 10.06], "Y80": [7.42, 4.87, 7.98], "Y81": [0.34, 3.37, 10.84], "Y82": [11.73, 9.68, 1.36], "Y83": [3.05, 3.69, 1.46], "Y84": [4.22, 4.07, 6.13], "Y85": [2.85, 0.4, 1.17], "Y86": [11.43, 11.69, 9.73], "Y87": [4.18, 7.09, 7.9], "Y88": [8.35, 10.78, 11.15], "Y89": [3.31, 4.37, 9.44], "Y90": [0.86, 6.01, 7.26], "Y91": [8.53, 7.68, 1.98], "Y92": [6.23, 4.71, 11.03], "Y93": [2.33, 1.22, 7.0], "Y94": [0.31, 6.13, 2.0], "Y95": [6.3, 8.26, 10.08], "Y96": [3.45, 10.3, 9.93], "Y97": [6.14, 1.29, 1.32], "Y98": [5.28, 1.55, 9.31], "Y99": [0.92, 3.1, 4.39], "Y100": [3.65, 7.23, 4.65], "Y101": [4.55, 1.22, 4.29], "Y102": [9.39, 6.13, 10.63], "Y103": [8.68, 2.21, 10.31], "Y104": [2.3, 10.75, 4.1], "As105": [9.42, 5.37, 5.15]}}, "gap_in_hse06_ev": 5.29, "gap_in_r2scan_ev": 4.3, "levels": [{"charges": "+2/+1", "above_valence_edge_in_hse06_ev": 3.12, "below_conduction_edge_in_hse06_ev": 2.17, "above_valence_edge_in_r2scan_ev": 2.21}, {"charges": "+1/0", "above_valence_edge_in_hse06_ev": 1.68, "below_conduction_edge_in_hse06_ev": 3.61, "above_valence_edge_in_r2scan_ev": 0.95}, {"charges": "0/−1", "above_valence_edge_in_hse06_ev": 3.83, "below_conduction_edge_in_hse06_ev": 1.46, "above_valence_edge_in_r2scan_ev": 2.99}, {"charges": "+2/0", "above_valence_edge_in_hse06_ev": 2.4, "below_conduction_edge_in_hse06_ev": 2.89, "above_valence_edge_in_r2scan_ev": 1.58}], "vertical_levels": [{"from_charge": "+2", "to_charge": "+1", "above_valence_edge_in_hse06_ev": 4.9, "below_conduction_edge_in_hse06_ev": 0.39}, {"from_charge": "+1", "to_charge": "+2", "above_valence_edge_in_hse06_ev": 1.06, "below_conduction_edge_in_hse06_ev": 4.24}, {"from_charge": "+1", "to_charge": "0", "above_valence_edge_in_hse06_ev": 4.01, "below_conduction_edge_in_hse06_ev": 1.29}, {"from_charge": "0", "to_charge": "+1", "above_valence_edge_in_hse06_ev": -0.06, "below_conduction_edge_in_hse06_ev": 5.35, "notes_on_hse06": ["Here it lies within the valence band."]}, {"from_charge": "−1", "to_charge": "0", "above_valence_edge_in_hse06_ev": 1.94, "below_conduction_edge_in_hse06_ev": 3.35}], "u_by_charge_in_hse06_ev": {"+1": -1.44, "0": 2.15}, "states_in_hse06": [{"charge": "+2", "unpaired_electrons": 0, "lowest_of_the_charges_tried_at_fermi_levels": "below 2.40 eV", "formation_energy_in_r2scan_ev": 3.66, "correction_included_in_hse06_ev": 0.24, "bonds_of_the_added_As": "O at 1.72, O at 1.78, O at 1.78, O at 1.82, O at 1.92 Å", "unpaired_electrons_tried_in_either_method": [0], "starts": {"HSE06": 2, "r²SCAN": 9}, "largest_force_ev_per_angstrom": 0.02, "relaxed_positions_of_atoms_that_moved_over_0.15_angstrom": {"O2": [4.82, 6.63, 10.19], "O3": [4.57, 5.33, 1.35], "O5": [1.22, 1.91, 0.91], "O6": [9.85, 5.89, 3.56], "O7": [6.98, 0.98, 10.79], "O9": [6.24, 10.17, 4.75], "O12": [1.95, 4.56, 10.97], "O13": [4.05, 2.04, 2.16], "O14": [1.53, 4.53, 2.79], "O15": [4.21, 11.31, 2.89], "O19": [7.69, 6.64, 9.22], "O22": [6.91, 3.44, 1.45], "O23": [10.53, 4.96, 0.83], "O24": [3.78, 8.27, 2.71], "O26": [9.71, 2.3, 0.67], "O27": [8.79, 3.95, 6.46], "O29": [8.56, 6.49, 6.02], "O30": [1.2, 4.21, 8.14], "O32": [0.21, 8.09, 3.04], "O35": [1.5, 7.3, 0.64], "O38": [6.94, 3.39, 9.34], "O39": [7.26, 8.89, 0.56], "O41": [10.12, 2.53, 3.59], "O47": [8.68, 9.53, 6.34], "O49": [10.23, 7.79, 0.44], "O50": [6.52, 7.44, 3.13], "O51": [7.97, 4.47, 4.14], "O52": [0.24, 1.87, 6.27], "O53": [4.67, 9.25, 11.5], "O55": [9.61, 4.2, 9.54], "O58": [10.96, 4.95, 5.72], "O60": [2.88, 6.1, 6.28], "O61": [7.75, 5.82, 0.88], "O62": [5.4, 7.87, 6.21], "O63": [8.0, 9.62, 9.23], "Y64": [10.95, 0.91, 1.97], "Y66": [5.51, 9.6, 2.16], "Y68": [7.26, 8.22, 5.1], "Y76": [3.62, 7.25, 0.75], "Y78": [6.17, 5.3, 2.84], "Y80": [7.29, 4.96, 7.91], "Y81": [0.18, 3.26, 10.88], "Y83": [2.98, 3.76, 1.3], "Y84": [4.12, 4.16, 6.05], "Y88": [8.37, 10.92, 11.21], "Y89": [3.19, 4.24, 9.26], "Y90": [0.86, 6.11, 7.06], "Y92": [6.09, 4.82, 11.04], "Y97": [6.09, 1.43, 1.4], "Y99": [0.85, 3.02, 4.23], "Y100": [3.88, 7.32, 4.65], "Y101": [4.43, 1.34, 4.26], "Y103": [8.74, 2.21, 10.13], "As105": [9.3, 5.22, 5.12]}}, {"charge": "+1", "unpaired_electrons": 1, "carriers": "on or beside the defect", "formation_energy_in_r2scan_ev": 5.87, "correction_included_in_hse06_ev": 0.03, "bonds_of_the_added_As": "O at 1.75, O at 1.76, O at 1.90, O at 1.99 Å", "atoms_with_most_spin": [{"atom": "As105", "spin": 0.34}, {"atom": "O58", "spin": 0.22, "from_the_added_atom_angstrom": 1.9, "bonds": "As at 1.90, Y at 2.32, Y at 2.48, Y at 2.53 Å"}, {"atom": "O51", "spin": 0.2, "from_the_added_atom_angstrom": 2.0, "bonds": "As at 1.99, Y at 2.25, Y at 2.27, Y at 2.37 Å"}], "other_minima": [{"uncorrected_energy_over_this_in_hse06_ev": 0.19, "unpaired_electrons": 1}], "unpaired_electrons_tried_in_either_method": [1], "starts": {"HSE06": 2, "r²SCAN": 22}, "largest_force_ev_per_angstrom": 0.011, "relaxed_positions_of_atoms_that_moved_over_0.15_angstrom": {"O2": [4.86, 6.63, 10.19], "O3": [4.54, 5.32, 1.35], "O5": [1.23, 1.92, 0.87], "O6": [9.82, 6.1, 3.48], "O7": [6.98, 0.97, 10.78], "O9": [6.25, 10.16, 4.75], "O12": [1.94, 4.6, 10.99], "O13": [4.05, 2.03, 2.16], "O14": [1.51, 4.54, 2.8], "O15": [4.22, 11.3, 2.88], "O17": [5.63, 2.68, 5.67], "O19": [7.78, 6.71, 9.16], "O22": [6.88, 3.43, 1.4], "O23": [10.53, 4.95, 0.85], "O24": [3.81, 8.25, 2.71], "O26": [9.69, 2.27, 0.64], "O27": [8.64, 3.52, 6.89], "O29": [8.56, 6.41, 6.01], "O30": [1.19, 4.2, 8.23], "O33": [3.02, 9.18, 5.69], "O35": [1.52, 7.33, 0.64], "O38": [6.92, 3.44, 9.45], "O39": [7.29, 8.88, 0.56], "O40": [5.07, 5.08, 7.88], "O41": [10.14, 2.53, 3.56], "O47": [8.67, 9.49, 6.36], "O49": [10.26, 7.79, 0.48], "O50": [6.53, 7.44, 3.13], "O51": [7.87, 4.44, 4.0], "O52": [0.25, 1.86, 6.26], "O53": [4.69, 9.25, 11.5], "O55": [9.67, 4.21, 9.62], "O58": [11.09, 4.99, 5.79], "O60": [2.89, 6.1, 6.33], "O61": [7.74, 5.82, 0.86], "O62": [5.39, 7.87, 6.2], "O63": [8.01, 9.64, 9.24], "Y66": [5.53, 9.59, 2.17], "Y68": [7.27, 8.19, 5.11], "Y76": [3.64, 7.25, 0.75], "Y78": [6.14, 5.3, 2.85], "Y81": [0.17, 3.29, 10.84], "Y83": [2.95, 3.75, 1.31], "Y88": [8.38, 10.92, 11.21], "Y89": [3.18, 4.24, 9.27], "Y90": [0.86, 6.09, 7.12], "Y92": [6.07, 4.79, 11.06], "Y95": [6.4, 8.38, 10.09], "Y97": [6.09, 1.41, 1.41], "Y99": [0.85, 3.04, 4.27], "Y100": [3.84, 7.32, 4.66], "Y101": [4.46, 1.35, 4.27], "Y103": [8.73, 2.22, 10.09], "As105": [9.4, 5.27, 4.97]}}, {"charge": "0", "unpaired_electrons": 0, "carriers": "on or beside the defect", "lowest_of_the_charges_tried_at_fermi_levels": "above 2.40 eV and below 3.83 eV", "formation_energy_in_r2scan_ev": 6.82, "bonds_of_the_added_As": "O at 1.79, O at 1.82, O at 1.86 Å", "other_minima": [{"uncorrected_energy_over_this_in_hse06_ev": 0.25, "unpaired_electrons": 0}], "unpaired_electrons_tried_in_either_method": [0, 2], "starts": {"HSE06": 2, "r²SCAN": 31}, "largest_force_ev_per_angstrom": 0.018, "relaxed_positions_of_atoms_that_moved_over_0.15_angstrom": {"O6": [10.53, 4.73, 3.62], "O9": [6.48, 10.42, 5.33], "O14": [1.84, 4.58, 2.85], "O18": [8.58, 9.04, 3.75], "O19": [7.38, 6.25, 9.79], "O26": [9.99, 2.24, 0.48], "O27": [8.98, 4.03, 6.24], "O29": [8.02, 6.96, 6.99], "O31": [0.15, 1.67, 9.13], "O32": [-0.41, 7.73, 2.87], "O34": [4.8, 5.4, 4.46], "O37": [0.9, 1.02, 3.63], "O41": [9.62, 2.05, 3.41], "O42": [10.26, 11.16, 3.49], "O49": [10.07, 7.94, 0.24], "O51": [7.77, 4.35, 3.68], "O52": [0.26, 1.88, 6.2], "O56": [1.44, 10.83, 2.11], "O61": [7.95, 5.8, 1.22], "Y64": [10.9, 0.86, 1.95], "Y70": [7.7, 2.57, 4.88], "Y74": [9.06, 3.77, 1.98], "Y80": [7.44, 5.03, 7.9], "Y81": [0.35, 3.22, 10.79], "Y82": [11.68, 9.54, 1.42], "Y83": [3.12, 3.6, 1.35], "Y91": [8.54, 7.83, 1.94], "Y94": [0.36, 5.85, 1.95], "Y103": [8.52, 2.23, 10.25], "As105": [9.78, 5.3, 5.13]}}, {"charge": "−1", "unpaired_electrons": 1, "carriers": "on or beside the defect", "lowest_of_the_charges_tried_at_fermi_levels": "above 3.83 eV", "formation_energy_in_r2scan_ev": 9.81, "correction_included_in_hse06_ev": 0.16, "bonds_of_the_added_As": "O at 1.77, O at 1.82 Å", "atoms_with_most_spin": [{"atom": "As105", "spin": 0.64}], "other_minima": [{"uncorrected_energy_over_this_in_hse06_ev": 0.06, "unpaired_electrons": 1}], "unpaired_electrons_tried_in_either_method": [1], "starts": {"HSE06": 2, "r²SCAN": 27}, "largest_force_ev_per_angstrom": 0.017, "relaxed_positions_of_atoms_that_moved_over_0.15_angstrom": {"O5": [1.36, 1.89, 0.84], "O6": [10.0, 5.73, 3.2], "O12": [2.0, 4.69, 11.1], "O14": [1.63, 4.52, 2.77], "O19": [7.39, 6.24, 9.76], "O23": [10.6, 4.89, 0.71], "O26": [9.95, 2.19, 0.54], "O27": [8.66, 3.62, 6.84], "O29": [7.94, 6.96, 7.01], "O30": [1.11, 4.27, 8.36], "O31": [0.13, 1.66, 9.08], "O32": [0.17, 7.98, 3.0], "O41": [10.18, 2.47, 3.52], "O48": [10.39, 11.07, 0.42], "O49": [10.22, 7.75, 0.43], "O51": [7.61, 4.14, 3.6], "O52": [0.24, 1.91, 6.19], "O55": [9.67, 4.08, 9.63], "O58": [11.18, 5.02, 5.7], "O60": [2.82, 6.06, 6.34], "Y74": [9.06, 3.82, 1.99], "Y80": [7.3, 5.0, 7.88], "Y81": [0.27, 3.22, 10.74], "Y83": [3.03, 3.64, 1.29], "Y93": [2.18, 1.3, 7.05], "Y94": [0.34, 6.0, 1.84], "Y99": [0.87, 3.06, 4.24], "Y103": [8.51, 2.24, 10.29], "As105": [9.69, 5.75, 4.95]}}]}